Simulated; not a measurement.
{"formula": "Cd4Al6MoO16", "space_group": "I-43m", "property": "Raman spectrum", "method": {"name": "harmonic modes at Γ, from force constants, Born charges and Raman tensors by perturbation theory in r²SCAN, with Placzek's formula for a powder's areas at 532 nm and 300 K, off resonance", "program": "The DFT code, with our own scripts for the modes, their symmetries and their areas", "known_error": "In our tests on 40 insulators, half of 110 measured Raman lines were met within 1.4%, and nine in ten within 7%; the line of largest area was the one that is measured strongest in 8 of 10 crystals (whose spectra we took from memory), and no efficiency was set against a measured one."}, "notes": ["Strongest means of largest area. Widths aren't calculated, and a narrow line may stand taller.", "Only a few kinds of bond are examined in naming a mode's motion, so it may also stretch others.", "Polar modes are given at their transverse frequencies, with only the Raman area that is scattered within about 15 cm⁻¹ of those. Their longitudinal and oblique waves scatter at other frequencies, and are left out of the lines, the total and the shares.", "Stability away from Γ wasn't calculated.", "The remaining notes are on the crystal's structure and ground state.", "In a wide-gap oxide of Ti, V, Nb, Ta, Mo or W, the gap in r²SCAN is typically 0 to 15% below the measured edge of absorption, by our tests."], "caution": "Some of these results are doubtful; see the notes after them.", "structure": {"cell": {"a": 9.209}, "sites": [["Cd", "8c", 0.2504, 0.2504, 0.2504], ["Al", "12d", 0.25, 0.5, 0], ["Mo", "2a", 0, 0, 0], ["O", "8c", 0.1105, 0.1105, 0.1105], ["O", "24g", 0.1444, 0.1444, 0.5658]], "relaxed_in": "r²SCAN", "starting_structure": "a calculated one from the Materials Cloud three-dimensional crystals database, as copied in the data set Massive Atomic Diversity"}, "values": {"lines_allowed_by_symmetry": 22, "strongest_line_cm-1": 964, "strongest_line_percent_of_area": 29, "strongest_line_efficiency_1e-9_per_cm_per_sr": 54, "total_efficiency_1e-9_per_cm_per_sr": 190, "lines": [{"frequency_cm-1": 50, "symmetry": "T2", "area_percent_of_strongest": 10, "kinetic_energy_and_motion": "Cd 61%, Mo 18%, O 15%"}, {"frequency_cm-1": 101, "symmetry": "A1", "area_percent_of_strongest": 19, "kinetic_energy_and_motion": "Cd 100%"}, {"frequency_cm-1": 132, "symmetry": "T2", "area_percent_of_strongest": 5, "kinetic_energy_and_motion": "O 45%, Cd 33%, Al 22%"}, {"frequency_cm-1": 132, "symmetry": "E", "area_percent_of_strongest": 6, "kinetic_energy_and_motion": "Cd 97%"}, {"frequency_cm-1": 141, "symmetry": "T2", "area_percent_of_strongest": 5, "kinetic_energy_and_motion": "Cd 40%, O 35%, Mo 25%"}, {"frequency_cm-1": 224, "symmetry": "A1", "area_percent_of_strongest": 31, "kinetic_energy_and_motion": "O 100%"}, {"frequency_cm-1": 244, "symmetry": "E", "area_percent_of_strongest": 38, "kinetic_energy_and_motion": "O 88%"}, {"frequency_cm-1": 263, "symmetry": "T2", "area_percent_of_strongest": 4, "kinetic_energy_and_motion": "O 88%"}, {"frequency_cm-1": 290, "symmetry": "E", "area_percent_of_strongest": 42, "kinetic_energy_and_motion": "O 97%"}, {"frequency_cm-1": 309, "symmetry": "T2", "area_percent_of_strongest": 3, "kinetic_energy_and_motion": "O 77%"}, {"frequency_cm-1": 315, "symmetry": "T2", "area_percent_of_strongest": 9, "kinetic_energy_and_motion": "O 70%, Mo 26%"}, {"frequency_cm-1": 384, "symmetry": "T2", "area_percent_of_strongest": 2, "kinetic_energy_and_motion": "O 58%, Al 41%"}, {"frequency_cm-1": 437, "symmetry": "T2", "area_percent_of_strongest": 3, "kinetic_energy_and_motion": "O 60%, Al 36%"}, {"frequency_cm-1": 495, "symmetry": "E", "area_percent_of_strongest": 1, "kinetic_energy_and_motion": "Al 50%, O 49%"}, {"frequency_cm-1": 534, "symmetry": "A1", "area_percent_of_strongest": 17, "kinetic_energy_and_motion": "O 100%"}, {"frequency_cm-1": 553, "symmetry": "E", "area_percent_of_strongest": "<1", "kinetic_energy_and_motion": "O 77%, Al 22%"}, {"frequency_cm-1": 635, "symmetry": "T2", "area_percent_of_strongest": "<1", "kinetic_energy_and_motion": "Al 68%, O 32%; stretches Al–O"}, {"frequency_cm-1": 674, "symmetry": "T2", "area_percent_of_strongest": 8, "kinetic_energy_and_motion": "Al 60%, O 39%; stretches Al–O"}, {"frequency_cm-1": 835, "symmetry": "T2", "area_percent_of_strongest": 2, "kinetic_energy_and_motion": "O 73%, Al 27%; stretches Al–O"}, {"frequency_cm-1": 871, "symmetry": "E", "area_percent_of_strongest": "<1", "kinetic_energy_and_motion": "O 86%; stretches Al–O"}, {"frequency_cm-1": 877, "symmetry": "T2", "area_percent_of_strongest": 39, "kinetic_energy_and_motion": "O 81%, Mo 17%; stretches Mo–O"}, {"frequency_cm-1": 964, "symmetry": "A1", "area_percent_of_strongest": 100, "kinetic_energy_and_motion": "O 100%; stretches Mo–O"}], "optical_modes_by_where_symmetry_allows_them": {"Raman": "4A1 + 6E", "Raman and infrared": "12T2", "neither Raman nor infrared": "2A2 + 8T1"}, "mean_electronic_permittivity": 2.98}, "ground_state": {"method": "r²SCAN", "program": "dft", "energy_above_hull_meV_per_atom": 39, "magnetic_order": "none"}, "notes_on_the_results": {"notes": ["In the vibration at 964 cm⁻¹, with the largest move of an atom taken as 0.1 Å, the first-order changes of length include +0.10 Å for Mo–O (1.76 Å long) and −0.10 to 0.00 Å for Cd–O (2.18 to 2.23 Å long, and changing most at 2.23).", "For the three strongest lines, the sites with at least 15% of the kinetic energy are: O1 (100%) in the A1 line at 964 cm⁻¹; O1 (85%) in the E line at 290 cm⁻¹; O1 (80%) and Mo (17%) in the T2 line at 877 cm⁻¹. An element's sites are numbered in the structure's order.", "The lowest frequency is too near zero to tell whether the crystal would distort, since for such a vibration a real one under 31 cm⁻¹ can't be told from an imaginary one.", "An imaginary mode, T1 at 22i cm⁻¹, isn't Raman-active, and so isn't among the lines."]}, "run_times": {"this_property": ["r²SCAN DFPT Γ-point phonons, permittivity and Born charges with their ground state (27 atoms, 3×3×3 k-mesh, further k-points of its own for the field's response): 53 s on 16 vCPUs (AMD EPYC).", "r²SCAN DFPT Raman tensors and χ⁽²⁾ with their ground state (27 atoms, 2×2×2 k-mesh, 3×3×3 k-mesh for the density and further k-points of its own for the field's response): 68 s on 16 vCPUs (Intel Xeon).", "Together these used 32 vCPU-minutes."]}}